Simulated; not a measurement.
{"property": "adsorption energy", "adsorbate": "Cl", "adsorbate_name": "chlorine atom", "adsorbate_formula": "Cl", "surface": "bare anatase TiO₂(001)", "series": ["Adsorption of single atoms on bare anatase TiO₂(001), changing the element", "Adsorption of Cl on bare TiO₂ and SrTiO₃, changing the form and face", "Adsorption of Cl on anatase TiO₂(001), changing how the surface is ended"], "definition": "The energy of the slab with one adsorbate, less those of the relaxed clean slab and the free adsorbate, so that a negative one means binding. It has no zero-point, thermal or spin–orbit term.", "method": "Plane-wave PAW DFT, with a dipole correction and Gaussian smearing of 0.01 eV, extrapolated to none. r²SCAN+rVV10 relaxed the slabs at a cutoff of 570 eV with a shifted 2×2 mesh. rev-vdW-DF2, RPBE-D3, HSE06-D3 and ωB97M-V are self-consistent single points on those structures, at 510 eV (570 for ωB97M-V). D3 is the dftd3 library's, with zero damping for RPBE and Becke–Johnson damping for HSE06. The free adsorbate is in a box, at Γ. The DFT code's cutoffs are the middle of a smooth edge, and its single points have its search for lower electronic states. Its runs with the adsorbate are spin-polarised, with the total moment held.", "slab": "The slab was cut from the bulk crystal, with 4 trilayers, of which the lowest 2 are held. Its back is bare and relaxed. Its cell has 72 O and 36 Ti, and one adsorbate on one side, which is 0.78 per nm².", "search": "The learned potential PET-MAD with D3 proposed poses from 64 starts and 8 further moves. DFT took a few steps in 7 trials, and went on to relax 2. The search didn't look for reactions with the surface or for sites beneath it, which may lie lower. Starts were put in contact, so a barrier may lie between the gas and a structure here.", "known_errors": "Against 25 measured energies of small molecules on bare MgO, TiO₂ and ZnO, r²SCAN+rVV10 passed our check. It missed them by 0.12 eV on average (20% of their mean), always binding too strongly, and changes between like cases by 0.08 eV (23%). The other methods' errors in the energies were 9% in rev-vdW-DF2, 17% in RPBE-D3, 24% in HSE06-D3 and 19% in ωB97M-V. None of those adsorbates had Cl, so this case counts as unchecked. In 76 adsorptions of molecules on silicon and, less often, its oxide and nitride, mostly weak ones, the mean differences from our values corrected to CCSD(T) were 8% (0.05 eV) for r²SCAN+rVV10, 10% for rev-vdW-DF2, 12% for ωB97M-V, 15% for RPBE-D3 and 17% for HSE06-D3. In 70 random cases, two searches that were at least as thorough as this one differed by over 0.05 eV in five (by up to 1.2 eV, or about 50%), and in a sixth only one of them found a minimum with the molecule whole. So a lower structure is missed in a few per cent or more. In 25 cases, 1.3 to 2 times the area moved the energy by 0.02 eV on average (1%), and 0.19 at most. In 27 cases on nine crystalline faces, a slab half as thick again moved it by 0.01 eV on average (1%) and 0.08 at most, but on rutile TiO₂(110) the thickness moved it by up to 0.3 eV (12%).", "notes": ["This slab is the plain cut, which leaves out any reconstruction of the real clean face. An adsorbate can open its strained Ti–O–Ti bridges.", "The energies here count from a higher, metastable form."], "adsorption_energy_eV": {"r²SCAN+rVV10": -1.77, "rev-vdW-DF2": -1.5, "RPBE-D3": -1.33, "HSE06-D3": -1.81, "ωB97M-V": -1.37}, "the_same_from_half_of_Cl2_eV": {"r²SCAN+rVV10": -0.46, "rev-vdW-DF2": -0.08, "RPBE-D3": -0.03, "HSE06-D3": -0.5, "ωB97M-V": -0.12}, "in_r²SCAN+rVV10": {"geometry": {"about": "A bond here is a distance within 0.4 Å of the sum of two covalent radii, or 0.3 Å with H.", "binding": "It is bonded to 2 Ti of the surface. Within the slab 4 Ti–O bonds opened and 2 Ti–O bonds formed.", "bonds_to_the_surface": {"adsorbate Cl to surface Ti (which had bonds to 5 O)": {"ang": [2.43, 2.5], "bond_index_ICOBI": [0.49, 0.45]}}, "height_of_its_lowest_Cl_over_the_outermost_O_ang": 1.49, "largest_move_in_the_slab_but_for_H_ang": {"Ti": 2.94}, "shortest_distance_to_its_periodic_images_ang": 11.33}, "parts_of_the_energy_eV": {"straining_the_slab": 2.98, "joining_the_two_in_those_shapes": -4.75}, "rVV10's_term_within_the_whole_eV": -0.01, "bader_charges_e": {"net_on_the_adsorbate's_atoms": -0.63, "at_its_closest_bonds_before_and_after": {"surface Ti (which had bonds to 5 O)": [2.29, 2.24]}}, "shift_of_the_vacuum_level_on_adsorption_eV": 0.7, "moments_muB": {"free_adsorbate": 1.0, "clean_slab": 0.0, "slab_with_the_adsorbate": 1.0, "of_which_on_the_adsorbate_by_hirshfeld": 0.0, "largest_on_an_atom_of_the_slab": {"O": 0.89}}, "vibrations": {"about": "Harmonic and unscaled. The slab is fixed but for atoms bonded to the adsorbate (unless 6.5 or more times as heavy as their partner), so some modes are partly the slab's. The zero-point change is with all of it fixed. The adsorbed list has only modes with over 12% of their kinetic energy on the adsorbate. Modes against the surface are rough, and those under 100 cm⁻¹ aren't listed.", "adsorbed_per_cm": [354], "change_of_zero_point_energy_on_adsorption_eV": 0.03}, "other_relaxed_structures": [{"binding": "It is bonded to 1 Ti of the surface. Within the slab 1 Ti–O bond opened.", "closest_bonds": ["adsorbate Cl to surface Ti (which had bonds to 5 O), 2.31 Å"], "energy_from_the_same_zero_eV": -1.72}], "structure": {"about": "In Å, from the slab's nearest atom, with z along the outward normal.", "cell_ang": [[11.325, 0.0, 0.0], [0.0, 11.325, 0.0], [0.0, 0.0, 25.0]], "adsorbate": ["Cl 1.03 1.73 1.35"], "nearest_atoms_of_the_slab": ["Ti 0.00 0.00 0.00", "Ti 1.81 2.39 -0.93", "O 0.17 1.30 -1.31", "O 1.49 -0.98 0.45", "O 1.73 4.09 -0.42", "O 3.54 1.92 -1.17", "O -1.66 -0.58 0.37", "O 1.75 2.32 -2.83", "O -0.11 -1.52 -1.34", "O -2.00 4.69 0.22", "O -1.95 1.90 -3.03", "O -3.98 1.99 -1.34"]}}, "orbital_levels_from_the_vacuum_eV": {"about": "A thin slab's edges differ from a thick crystal's, and may be those of either face. An empty level within 1.2 eV of the vacuum is left out.", "r²SCAN+rVV10": {"clean_slab_over_the_whole_zone": {"highest_filled": -6.82, "lowest_empty": -4.43}, "free_adsorbate": {"highest_filled": -8.41, "lowest_empty": -7.13}, "clean_slab_on_the_mesh": {"highest_filled": -6.86, "lowest_empty": -4.22}, "with_the_adsorbate_on_the_mesh": {"highest_filled": -7.56, "lowest_empty": -6.19, "shares_of_those_on_the_adsorbate": [0.0, 0.0]}}, "HSE06": {"clean_slab_over_the_whole_zone": {"highest_filled": -7.5, "lowest_empty": -3.97}, "free_adsorbate": {"highest_filled": -9.18, "lowest_empty": -6.64}, "clean_slab_on_the_mesh": {"highest_filled": -7.55, "lowest_empty": -3.75}, "with_the_adsorbate_on_the_mesh": {"highest_filled": -8.26, "lowest_empty": -5.55, "shares_of_those_on_the_adsorbate": [0.0, 0.0]}}}, "runs_below": "They are those on the slab with its adsorbate, and any that ran out of memory. The references' had like inputs, and are left out with their warnings. The first steps were stopped after six on purpose, which the DFT code can call a failure.", "run_times": ["search for poses with the learned potential PET-MAD-S 1.6.0 and D3 (109 atoms): 598 s on 16 vCPUs (Intel Xeon).", "r²SCAN+rVV10 first steps from several poses in the DFT code, 2 runs (109 atoms): 1,641 to 2,514 s each on 8 vCPUs (AMD EPYC).", "r²SCAN+rVV10 relaxation, 2 runs (109 atoms): 360 to 406 s each on 8 vCPUs (AMD EPYC).", "run in the DFT code that needed more memory: 693 s on 8 vCPUs (AMD EPYC).", "r²SCAN+rVV10 forces at displaced structures, for vibrations, in the DFT code (109 atoms): 1,566 s on 16 vCPUs (Intel Xeon).", "r²SCAN+rVV10 single point, 2 runs (109 atoms): 284 to 603 s each on 16 vCPUs (AMD EPYC).", "rev-vdW-DF2 and RPBE single points (109 atoms): 204 s on 16 vCPUs (AMD EPYC).", "HSE06 single point (109 atoms): 63 s on one H200.", "ωB97M-V single point (109 atoms): 254 s on one H200."]}